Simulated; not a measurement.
{"formula": "ZrSnTe3", "space_group": "Pnma", "property": "relaxed structure and formation energy", "method": {"name": "r²SCAN+rVV10", "program": "dft", "known_error": "On crystals of molecules or chains in our tests, it missed measured formation enthalpies by 0.07 eV per atom and volumes by 3% on average. Its competing phases and elements may have used any of our builds. Put on one zero, their energies agreed within 0.13 meV per atom in nine of ten, but about one magnetic run in fifty ended in another state."}, "notes": ["The values with spin–orbit coupling rest on a further run, with no atom moved. All the others leave it out.", "The hull is built from a list of measured and predicted phases of these elements, in the same method. Most of those were relaxed by a learned potential and then loosely by DFT, which in a few left the potential's cell as it was.", "In our tests the cohesive energies of 22 transition metals missed by 0.4 eV per atom on average, and a compound carries its elements' errors in proportion.", "A label such as Te1 counts that element's sites, in the structure's order.", "The formation energy is relative to ω-Zr (lower in r²SCAN+rVV10 than its usual form), grey Sn and trigonal Te.", "Our list of phases has no other structure of this formula, so none was compared.", "Its band edges weren't searched for again with spin–orbit coupling, so its gap with that may be too wide. Its two gaps alone don't show whether spin–orbit coupling has inverted the bands.", "With spin–orbit coupling a gap in r²SCAN+rVV10 is usually too narrow, unless the bands are inverted, so it needn't be nearer the real one than the gap without."], "caution": "Some of these results are doubtful; see the notes after them.", "structure": {"cell": {"a": 10.41, "b": 4.1, "c": 15.469}, "sites": [["Zr", "4c", 0.1569, 0.25, 0.0465], ["Sn", "4c", 0.0573, 0.25, 0.6588], ["Te", "4c", 0.0151, 0.25, 0.8857], ["Te", "4c", 0.1693, 0.25, 0.4808], ["Te", "4c", 0.2647, 0.25, 0.2197]], "relaxed_in": "r²SCAN+rVV10", "before_relaxation": {"source": "a guess, made by putting other elements into a known structure and scaling its cell", "space_group": "Pnma", "cell": {"a": 10.441, "b": 4.224, "c": 15.727}, "sites": [["Zr", "4c", 0.1638, 0.25, 0.0495], ["Sn", "4c", 0.0367, 0.25, 0.6715], ["Te", "4c", 0.0123, 0.25, 0.8924], ["Te", "4c", 0.1682, 0.25, 0.4918], ["Te", "4c", 0.2742, 0.25, 0.2166]]}}, "values": {"formation_energy_eV_per_atom": -0.725, "energy_above_hull_meV_per_atom": 22, "cohesive_energy_eV_per_atom": 4.12, "band_gap_eV": 0.37, "gap_is_direct": false, "least_direct_gap_eV": 0.39, "density_g_per_cm3": 5.96, "volume_Å3_per_atom": 33.01, "magnetic_order": "none", "formation_energy_with_spin_orbit_eV_per_atom": -0.716, "band_gap_with_spin_orbit_eV": 0.21, "least_direct_gap_with_spin_orbit_eV": 0.24, "dimensions_of_bonding": 1, "is_polar": false, "nearest_neighbours_Å": {"Zr–Te": 2.89, "Sn–Te": 2.92}, "neighbours": {"Zr": "6 Te (1 at 2.89, 1 at 2.91 and 4 at 2.92 Å) [ZrTe₆ octahedron, angles 85 to 95°]", "Sn": "4 Te (2 at 2.92, 1 at 2.99 and 1 at 3.54 Å) [SnTe₄, all to one side, with angles of 76, 89, 93 and 164°; 2 more Te at 3.80 Å]", "Te1": "3 Zr (1 at 2.89 and 2 at 2.92 Å) and 1 Sn at 3.54 Å", "Te2": "2 Zr at 2.92 Å and 1 Sn at 2.99 Å", "Te3": "1 Zr at 2.91 Å and 2 Sn at 2.92 Å"}, "lowest_mixture_of_other_formulas": [{"formula": "ZrTe2", "space_group": "P-3m1", "share_of_atoms": 0.6, "formation_energy_eV_per_atom": -1.057, "structure_is_from": "the Materials Project"}, {"formula": "SnTe", "space_group": "Fm-3m", "share_of_atoms": 0.4, "formation_energy_eV_per_atom": -0.283, "structure_is_from": "the Materials Project"}], "energy_above_that_mixture_meV_per_atom": 22}, "notes_on_the_results": {"notes": ["DFT reaches this structure both by itself and after a learned potential has taken the relaxation's first steps. No distortion of lower symmetry was looked for, except any that an order of spins or orbitals brings, so the crystal may be unstable against one.", "With a gap as narrow as this crystal's, r²SCAN+rVV10 can put the wrong valley lowest, as it does in Ge.", "Through its 6 Te, Zr shares edges with 4 Zr and 2 Sn, and corners with 3 Sn. Through its 4 Te, Sn shares edges with 2 Zr, and corners with 3 Zr and 2 Sn (Sn–Te–Sn 89°).", "The strongest bonds, judged by their lengths, form chains, and the shortest contact between those is Sn–Te at 3.54 Å.", "No moments survive from a start with parallel spins.", "The band gap is indirect, from a point near k = (0.22, 0, 0.31) to the zone-boundary point k = (0.5, 0, 0). At their nearest, the two edges' k-points lie 0.21 Å⁻¹ apart. The least direct gap lies at a point near k = (0.25, 0, 0.33). Here k is in the reciprocal axes of the conventional cell.", "In r²SCAN+rVV10, a gap as narrow as this crystal's is often half the real one, or less."]}, "run_times": {"relaxation_and_ground_state": ["The learned potential PET-MAD, first guess at the structure, which DFT may not use (20 atoms): 14 s on 4 vCPUs (AMD EPYC).", "r²SCAN+rVV10 single point, 3 runs (20 atoms): from 28 s (20 k-points) to 44 s (16 k-points, spin-polarised) on 4 vCPUs (Intel Xeon), summing to 1.9 min.", "r²SCAN+rVV10 single point, 2 runs (20 atoms, 64 k-points): 8 to 18 s each on 16 vCPUs.", "r²SCAN+rVV10 relaxation, 3 runs (20 atoms): from 9 s (60 k-points, 2 steps) to 24 s (36 k-points, 9 steps) on 16 vCPUs, summing to 47 s.", "r²SCAN+rVV10 single point with band energies, 3 runs (20 atoms, 32 k-points): from 8 s (bands at 10 k-points) to 39 s (bands at 65 k-points) on 16 vCPUs, summing to 57 s.", "r²SCAN+rVV10+SOC single point with band energies (20 atoms, 20 k-points, bands at 12 k-points): 35 s on 16 vCPUs (Intel Xeon).", "Together these used 52 vCPU-minutes."]}}